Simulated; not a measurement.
{"formula": "C8H10N2", "space_group": "P2_1/c", "property": "refractive index and optical absorption", "method": {"name": "r²SCAN+rVV10 by independent particles, moved to HSE06's gap, without excitons, local fields, phonons or spin–orbit coupling", "program": "dft", "known_error": "In our tests on three crystals of molecules or rare-gas atoms the refractive index was 6 to 9% too high, partly because their relaxed cells are denser than the measured ones."}, "notes": ["Local fields, which are strong in a molecule or a molecular ion, would lower the index most along its bonds, and can halve the birefringence.", "The onsets rest on HSE06's gap, which is too narrow in such crystals, and leave out excitons, which lower a real edge and so take back much of that error, or reverse it. In our two tests, that gap lay 0.3 and 0.4 eV above the measured edge of absorption.", "Coordinates of k are in the reciprocal axes of the conventional cell.", "The remaining notes are on the crystal's structure and ground state.", "In a crystal of molecules, the gap in r²SCAN+rVV10 was typically 35 to 45% narrower than by G₀W₀ in our tests."], "structure": {"cell": {"a": 6.477, "b": 6.722, "c": 8.714, "beta": 116.28}, "sites": [["C", "4e", 0.0514, 0.0495, 0.2292], ["C", "4e", 0.2876, 0.0722, 0.359], ["C", "4e", 0.3021, 0.0374, 0.5381], ["C", "4e", 0.4518, 0.5664, 0.8251], ["H", "4e", 0.1871, 0.1412, 0.5589], ["H", "4e", 0.243, 0.6136, 0.0442], ["H", "4e", 0.3351, 0.2275, 0.3524], ["H", "4e", 0.3979, 0.7203, 0.8267], ["H", "4e", 0.4399, 0.5364, 0.6982], ["N", "4e", 0.1379, 0.5314, 0.3717]], "relaxed_in": "r²SCAN+rVV10", "starting_structure": "a measured one from the Crystallography Open Database"}, "values": {"refractive_index_at_long_wavelengths": 1.65, "electronic_permittivity": 2.71, "refractive_index_at_589_nm": 1.66, "refractive_index_at_589_nm_by_polarisation": {"at 17° from c": 1.57, "along b": 1.58, "at 43° from a": 1.82}, "birefringence_at_long_wavelengths": 0.233, "birefringence_at_589_nm": 0.247, "abbe_number": 59, "onset_of_direct_absorption_at_1_per_μm_eV": 7.82, "onset_above_band_gap_eV": 0.23, "onset_of_direct_absorption_at_10_per_μm_eV": 8.28, "direct_absorption_at_589_nm_per_μm": 0, "efficiency_of_an_ideal_solar_cell_0.5_μm_thick_by_direct_absorption_percent": 0.0}, "ground_state": {"method": "r²SCAN+rVV10", "program": "dft", "energy_above_hull_meV_per_atom": 176, "magnetic_order": "none"}, "notes_on_the_results": {"notes": ["Every transition is moved up by 1.15 eV, which makes the least direct gap 7.64 eV, as in HSE06. The band gap in HSE06 is 7.59 eV, and without phonons nothing is absorbed between the two.", "The transition across r²SCAN+rVV10's least direct gap, at the zone-boundary point k = (0.5, 0, 0), is forbidden or nearly so: its Kane energy 2|p|²/m is under 0.01 eV. The first transition at that point whose mean Kane energy is 1 eV or more lies 0.63 eV higher.", "Some polarisation reaches 1 per μm at 7.76 eV, and at 7.85 eV all of them do, a spread of 0.09 eV. The first polarisation lies along b and the last nearly perpendicular to the ab plane, 90° apart.", "Up to 15 eV, the mean ε₂, smoothed by 0.1 eV, has peaks of 8.1 at 8.9 eV and 4.1 at 14.5 eV.", "The remaining notes are on the crystal's structure and ground state.", "Its volume ends 9% smaller than in the measured structure from which it began. The calculation leaves out thermal and zero-point expansion."]}, "run_times": {"this_property": ["HSE06 single point with band energies (40 atoms, 20 k-points, bands at 7 k-points): 23 s on 16 vCPUs (Intel Xeon).", "r²SCAN+rVV10 single point with independent-particle optics (40 atoms, 60 k-points, 146 bands, k·p interpolation between the k-points): 25 s on 16 vCPUs (Intel Xeon).", "r²SCAN+rVV10 single point with independent-particle optics (40 atoms, 60 k-points, 1 k-point for the optics, 66 empty bands): 18 s on 16 vCPUs (Intel Xeon).", "Together these used 18 vCPU-minutes."]}}